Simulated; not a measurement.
{"formula": "Nb2NiRuSn2", "space_group": "I-42d", "property": "Mössbauer parameters", "of": {"nucleus": "119Sn"}, "method": {"name": "r²SCAN", "program": "dft", "known_error": "In our tests its isomer shifts missed 27 measured ones by 0.12 mm/s on average, and its splittings were typically a quarter off, and too large for tin(II)."}, "notes": ["The parameters are for atoms at rest. Velocities are for the γ ray of 23.87 keV. The splitting has the sign of eQVzz, for the excited level's tabulated quadrupole moment Q of −132 mb (Stone, IAEA, INDC(NDS)-0833, 2021).", "The isomer shift is against CaSnO₃ or SnO₂, from the density at the nucleus by a straight line that is fitted to the measured shifts of 27 sites. How well it ranks similar crystals hasn't been tested.", "Spin–orbit coupling is left out, which can move the gradients at and beside Sn. In our tests it moved some heavy elements' by next to nothing, and Bi's in Bi₂Se₃ by over half.", "Where the asymmetry is near 1, the signs and Vzz's axis say little.", "The remaining notes are on the crystal's structure and ground state.", "In an intermetallic compound, boride, carbide or silicide of a transition metal, the gap in r²SCAN can be too wide as well as too narrow."], "structure": {"cell": {"a": 6.085, "c": 12.134}, "sites": [["Nb", "8d", 0.2532, 0.25, 0.125], ["Ni", "4a", 0, 0, 0], ["Ru", "4b", 0, 0, 0.5], ["Sn", "8d", 0.7626, 0.25, 0.125]], "relaxed_in": "r²SCAN", "starting_structure": "a calculated one from the Open Quantum Materials Database"}, "values": {"sites": {"Sn": {"isomer_shift_mm_per_s": 1.47, "quadrupole_splitting_mm_per_s": 0.28, "Vzz_1e21_V_per_m2": 2.93, "asymmetry": 0.98}}}, "ground_state": {"method": "r²SCAN", "program": "dft", "energy_above_hull_meV_per_atom": 0, "magnetic_order": "none"}, "notes_on_the_results": {"notes": ["At Sn the asymmetry is so near 1 that the quadrupole splitting and Vzz have no sign.", "By Löwdin's projections, Sn's valence shell holds 1.31 s and 3.04 p electrons, of which the p orbital along the axis of Vzz holds 1.02 electrons, and the two across it 1.01 each on average. These counts move charge from anions to cations, so they compare only between sites with like neighbours, and to about 0.03 electron. In our tests an imbalance of under 0.2 electron followed the gradient poorly. In a few test crystals an s electron was worth about +3.6 mm/s of shift, and a p electron −0.4."]}, "run_times": {"this_property": ["r²SCAN single point with electric field gradients (12 atoms, 200 k-points): 28 s on 4 vCPUs (AMD EPYC).", "r²SCAN single point (12 atoms, 200 k-points): 40 s on 4 vCPUs (AMD EPYC).", "Together these used 4.5 vCPU-minutes."]}}